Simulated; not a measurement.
{"formula": "AgPS3", "space_group": "C2/m", "property": "shifts of the vibrations at Γ with pressure", "method": {"name": "harmonic modes at Γ, from force constants by perturbation theory in r²SCAN, in cells with 2% less and more volume, with the shape and atoms relaxed", "program": "The DFT code, with our own scripts for the modes and their slopes", "known_error": "In our tests on 14 insulators without moments, half of 62 measured slopes, all under 10 cm⁻¹ per GPa, were met within 0.4, and nine in ten within 1.1."}, "notes": ["A Grüneisen parameter is −d ln ν/d ln V, and a slope is that times the frequency over the bulk modulus, both at zero pressure and 0 K.", "Under 50 cm⁻¹ neither a Grüneisen parameter nor a slope counts as a value, since a small error in the forces can change them much.", "In our tests, two codes' Grüneisen parameters differed by up to 0.15 for lines above 170 cm⁻¹, and mostly by up to 0.4 for those from 90 to 150, and none under 90 was compared. For a line near 90 cm⁻¹ that pressure softens fast, they were −5.9 and −4.4.", "Polar modes are taken at their transverse frequencies.", "The remaining notes are on the crystal's structure and ground state.", "r²SCAN puts Cu's and Ag's filled d levels too high, so such a compound's gap is typically 0.6 to 1.1 eV too narrow, and can close."], "caution": "The crystal's structure or ground state is in some doubt; see the notes after the results.", "structure": {"cell": {"a": 11.604, "b": 7.022, "c": 7.064, "beta": 129.31}, "sites": [["Ag", "4g", 0, 0.23, 0], ["P", "4i", 0.1523, 0, 0.5886], ["S", "4h", 0, 0.2215, 0.5], ["S", "4i", 0.2, 0, 0.3601], ["S", "4i", 0.3227, 0, 0.9469]], "relaxed_in": "r²SCAN", "starting_structure": "a measured one from the Crystallography Open Database"}, "values": {"highest_mode_slope_cm-1_per_GPa": 8.4, "highest_mode_gruneisen_parameter": 0.19, "least_gruneisen_parameter_of_modes_from_50_cm-1": -1.1, "modes": [{"frequency_cm-1": 35, "symmetry": "Bg", "allowed_in": "Raman", "gruneisen_parameter": null, "slope_cm-1_per_GPa": null, "kinetic_energy_and_motion": "Ag 90%"}, {"frequency_cm-1": 51, "symmetry": "Bg", "allowed_in": "Raman", "gruneisen_parameter": 1.4, "slope_cm-1_per_GPa": 5.1, "kinetic_energy_and_motion": "Ag 93%"}, {"frequency_cm-1": 62, "symmetry": "Bu", "allowed_in": "infrared", "gruneisen_parameter": 0.3, "slope_cm-1_per_GPa": 1.3, "kinetic_energy_and_motion": "Ag 47%, S 41%"}, {"frequency_cm-1": 64, "symmetry": "Ag", "allowed_in": "Raman", "gruneisen_parameter": 0.1, "slope_cm-1_per_GPa": 0.6, "kinetic_energy_and_motion": "Ag 89%"}, {"frequency_cm-1": 85, "symmetry": "Bg", "allowed_in": "Raman", "gruneisen_parameter": -0.4, "slope_cm-1_per_GPa": -2.5, "kinetic_energy_and_motion": "S 98%; turns P₂S₆ groups"}, {"frequency_cm-1": 87, "symmetry": "Bu", "allowed_in": "infrared", "gruneisen_parameter": 0.2, "slope_cm-1_per_GPa": 1.3, "kinetic_energy_and_motion": "S 56%, Ag 36%"}, {"frequency_cm-1": 92, "symmetry": "Au", "allowed_in": "infrared", "gruneisen_parameter": -1.1, "slope_cm-1_per_GPa": -7.4, "kinetic_energy_and_motion": "Ag 50%, S 32%, P 18%"}, {"frequency_cm-1": 107, "symmetry": "Bu", "allowed_in": "infrared", "gruneisen_parameter": 0.8, "slope_cm-1_per_GPa": 6.1, "kinetic_energy_and_motion": "S 71%, Ag 22%; bends P₂S₆ groups"}, {"frequency_cm-1": 142, "symmetry": "Bg", "allowed_in": "Raman", "gruneisen_parameter": 0.7, "slope_cm-1_per_GPa": 6.9, "kinetic_energy_and_motion": "S 67%, P 20%; turns P₂S₆ groups"}, {"frequency_cm-1": 148, "symmetry": "Ag", "allowed_in": "Raman", "gruneisen_parameter": 0.4, "slope_cm-1_per_GPa": 4.4, "kinetic_energy_and_motion": "S 78%, P 21%; turns P₂S₆ groups"}, {"frequency_cm-1": 179, "symmetry": "Au", "allowed_in": "infrared", "gruneisen_parameter": 0.32, "slope_cm-1_per_GPa": 4.1, "kinetic_energy_and_motion": "S 97%; bends P₂S₆ groups"}, {"frequency_cm-1": 189, "symmetry": "Bg", "allowed_in": "Raman", "gruneisen_parameter": 0.51, "slope_cm-1_per_GPa": 7.0, "kinetic_energy_and_motion": "S 99%; bends P₂S₆ groups"}, {"frequency_cm-1": 202, "symmetry": "Ag", "allowed_in": "Raman", "gruneisen_parameter": 0.9, "slope_cm-1_per_GPa": 13.0, "kinetic_energy_and_motion": "S 85%; bends P₂S₆ groups"}, {"frequency_cm-1": 207, "symmetry": "Au", "allowed_in": "infrared", "gruneisen_parameter": -0.27, "slope_cm-1_per_GPa": -4.0, "kinetic_energy_and_motion": "S 91%; bends P₂S₆ groups"}, {"frequency_cm-1": 234, "symmetry": "Ag", "allowed_in": "Raman", "gruneisen_parameter": 0.02, "slope_cm-1_per_GPa": 0.3, "kinetic_energy_and_motion": "S 81%; bends P₂S₆ groups"}, {"frequency_cm-1": 240, "symmetry": "Bu", "allowed_in": "infrared", "gruneisen_parameter": 0.28, "slope_cm-1_per_GPa": 4.8, "kinetic_energy_and_motion": "S 89%; bends P₂S₆ groups"}, {"frequency_cm-1": 255, "symmetry": "Bg", "allowed_in": "Raman", "gruneisen_parameter": 0.11, "slope_cm-1_per_GPa": 1.9, "kinetic_energy_and_motion": "S 74%, P 24%; bends P₂S₆ groups"}, {"frequency_cm-1": 255, "symmetry": "Bu", "allowed_in": "infrared", "gruneisen_parameter": 0.4, "slope_cm-1_per_GPa": 7.4, "kinetic_energy_and_motion": "S 86%; bends P₂S₆ groups"}, {"frequency_cm-1": 295, "symmetry": "Ag", "allowed_in": "Raman", "gruneisen_parameter": 0.04, "slope_cm-1_per_GPa": 1.0, "kinetic_energy_and_motion": "S 74%, P 25%; bends P₂S₆ groups"}, {"frequency_cm-1": 372, "symmetry": "Bg", "allowed_in": "Raman", "gruneisen_parameter": 0.36, "slope_cm-1_per_GPa": 9.7, "kinetic_energy_and_motion": "P 54%, S 46%; stretches P–S antisymmetrically"}, {"frequency_cm-1": 385, "symmetry": "Bu", "allowed_in": "infrared", "gruneisen_parameter": 0.13, "slope_cm-1_per_GPa": 3.7, "kinetic_energy_and_motion": "S 87%; stretches P–S"}, {"frequency_cm-1": 418, "symmetry": "Ag", "allowed_in": "Raman", "gruneisen_parameter": 0.03, "slope_cm-1_per_GPa": 0.9, "kinetic_energy_and_motion": "S 99%; stretches P–S symmetrically"}, {"frequency_cm-1": 484, "symmetry": "Bu", "allowed_in": "infrared", "gruneisen_parameter": 0.13, "slope_cm-1_per_GPa": 4.6, "kinetic_energy_and_motion": "P 50%, S 50%; stretches P–S"}, {"frequency_cm-1": 540, "symmetry": "Au", "allowed_in": "infrared", "gruneisen_parameter": -0.04, "slope_cm-1_per_GPa": -1.6, "kinetic_energy_and_motion": "P 62%, S 38%; stretches P–S"}, {"frequency_cm-1": 575, "symmetry": "Ag", "allowed_in": "Raman", "gruneisen_parameter": -0.05, "slope_cm-1_per_GPa": -1.9, "kinetic_energy_and_motion": "P 66%, S 34%; stretches P–S symmetrically"}, {"frequency_cm-1": 592, "symmetry": "Bu", "allowed_in": "infrared", "gruneisen_parameter": 0.16, "slope_cm-1_per_GPa": 6.7, "kinetic_energy_and_motion": "P 62%, S 38%; stretches P–S antisymmetrically"}, {"frequency_cm-1": 603, "symmetry": "Ag", "allowed_in": "Raman", "gruneisen_parameter": 0.19, "slope_cm-1_per_GPa": 8.4, "kinetic_energy_and_motion": "P 62%, S 38%; stretches P–S"}], "bulk_modulus_GPa": 14, "percent_change_of_axes_for_1_percent_of_volume": {"a": 0.64, "b": 0.32, "c": 0.66}}, "ground_state": {"method": "r²SCAN", "program": "dft", "energy_above_hull_meV_per_atom": 6, "magnetic_order": "none"}, "notes_on_the_results": {"notes": ["The cell's angles change too, so the axes' changes needn't add up to the volume's. Here their sum is far from it, so a soft shear may set the bulk modulus and the slopes, which are then less sure.", "A separate calculation of its harmonic spectrum, by frozen waves, found no imaginary mode at its own wavevectors.", "The remaining notes are on the crystal's structure and ground state.", "Its volume ends 5% larger than in the measured structure from which it began, which is beyond the usual error."]}, "run_times": {"this_property": ["r²SCAN relaxation in a fixed cell, 9 runs (10 atoms, 192 k-points): from 7 s (4 steps) to 15 s (5 steps) on 16 vCPUs (AMD EPYC), summing to 1.7 min.", "r²SCAN DFPT Γ-point phonons with their ground state, 3 runs (10 atoms, 4×4×4 k-mesh): 15 to 19 s each on 16 vCPUs (AMD EPYC), summing to 50 s.", "Together these used 40 vCPU-minutes."]}}